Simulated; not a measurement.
{"formula": "ThZr2Sn", "space_group": "Cmcm", "property": "electric field gradients and quadrupole couplings", "method": {"name": "r²SCAN", "program": "dft", "known_error": "In our tests on 74 crystals, 83 quadrupole couplings of various elements lay typically 10% from the measured ones, and within 25% four times in five, though small ones can be far off."}, "notes": ["The gradients are for atoms at rest. Vzz is the tensor's principal value of largest size. A coupling is the size of eQVzz/h, for the isotope's tabulated quadrupole moment Q (Stone, IAEA, INDC(NDS)-0833, 2021). A site's number counts its element's sites in the structure's order.", "Spin–orbit coupling is left out, which can move the gradients at and beside Th and Sn. In our tests it moved some heavy elements' by next to nothing, and Bi's in Bi₂Se₃ by over half.", "We haven't compared a gradient at Th with measurement, so the known error doesn't cover it."], "caution": "Some of these results are doubtful; see the notes after them.", "structure": {"cell": {"a": 4.411, "b": 22.021, "c": 4.419}, "sites": [["Th", "4c", 0, 0.1952, 0.25], ["Zr", "4c", 0, 0.5511, 0.25], ["Zr", "4c", 0, 0.9485, 0.25], ["Sn", "4c", 0, 0.3465, 0.25]], "relaxed_in": "r²SCAN", "starting_structure": "a calculated one from the Alexandria database"}, "values": {"sites": {"Th": {"Vzz_1e21_V_per_m2": -3.63, "asymmetry": 0.06, "Vzz_axis": "along b (towards a neighbouring Sn)", "isotope": "229Th", "quadrupole_coupling_size_MHz": 273, "highest_NQR_line_MHz": 81.9}, "Zr1": {"Vzz_1e21_V_per_m2": -5.13, "asymmetry": 0.5, "isotope": "91Zr", "quadrupole_coupling_size_MHz": 21.8, "highest_NQR_line_MHz": 6.27}, "Zr2": {"Vzz_1e21_V_per_m2": -4.02, "asymmetry": 0.58, "isotope": "91Zr", "quadrupole_coupling_size_MHz": 17.1, "highest_NQR_line_MHz": 4.86}, "Sn": {"Vzz_1e21_V_per_m2": null}}}, "ground_state": {"method": "r²SCAN", "program": "dft", "energy_above_hull_meV_per_atom": 0, "magnetic_order": "none"}, "notes_on_the_results": {"notes": ["In 10²¹ V/m², Vzz comes out as −0.15 (asymmetry 0.75) at Sn. That isn't given as a value, since it changes much with the k-points.", "At Zr1 and Zr2, a coarser mesh of k-points may change the gradient by up to a quarter, or by 0.04 × 10²¹ V/m² where it is small."]}, "run_times": {"this_property": ["r²SCAN single point with electric field gradients, 2 runs (8 atoms): 21 s (800 k-points) and 1.7 min (1,980 k-points) on 16 vCPUs (Intel Xeon)."]}}